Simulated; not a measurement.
{"formula": "RbBiO3", "space_group": "R-3", "property": "effective masses", "method": {"name": "r²SCAN without spin–orbit coupling or phonons, as the bare bands' conductivity masses, averaged over each edge's carriers at 300 K", "program": "The DFT code and BoltzTraP2 26.3.1", "known_error": "We have no test on bands as narrow as its holes', whose masses depend strongly on the functional, and whose real carriers often hop as small polarons, while in our tests the electrons' masses of 12 semiconductors were 8% off HSE06's."}, "notes": ["A carrier's mass is the harmonic mean over directions.", "The distance to the next band is the least at one k-point, among the states within 0.1 eV of the edge.", "Spin–orbit coupling on its heavy atoms can change the masses markedly.", "Coordinates of k are in the reciprocal axes of the conventional cell.", "The remaining notes are on the crystal's structure and ground state.", "The gap in r²SCAN is typically 20 to 30% too narrow, by our tests."], "structure": {"cell": {"a": 5.737, "c": 19.348}, "sites": [["Rb", "6c", 0, 0, 0.1391], ["Bi", "6c", 0, 0, 0.3365], ["O", "18f", 0.0061, 0.4094, 0.9367]], "relaxed_in": "r²SCAN", "starting_structure": "a calculated one from the Open Quantum Materials Database"}, "values": {"electron_mass_mₑ": 0.5, "electron_masses_by_direction_mₑ": {"in the ab plane": 0.42, "along c": 0.85}, "electron_density_of_states_mass_mₑ": 0.51, "effective_density_of_conduction_states_at_300_K_per_cm3": 9.1e+18, "conduction_bottom_at": "Γ", "distance_to_the_next_conduction_band_eV": 2.13, "hole_mass_mₑ": 8.8, "hole_masses_by_direction_mₑ": {"in the ab plane": 7.7, "along c": 12}, "hole_density_of_states_mass_mₑ": 24, "effective_density_of_valence_states_at_300_K_per_cm3": 2.9e+21, "valence_top_at": "near k = (0.27, −0.21, 0.71)", "distance_to_the_next_valence_band_eV": 0.0}, "ground_state": {"method": "r²SCAN", "program": "dft", "energy_above_hull_meV_per_atom": 0, "magnetic_order": "none"}, "run_times": {"this_property": ["r²SCAN single point with band energies, 2 runs (10 atoms, 4×4×4 k-mesh): 7 s (bands at 1 k-point) and 11 s (bands at 56 k-points) on 4 vCPUs (Intel Xeon).", "r²SCAN single point with band energies, 4 runs (10 atoms, 4×4×4 k-mesh): from 6 s (bands at 288 k-points) to 19 s (bands at 320 k-points) on 16 vCPUs, summing to 49 s.", "BoltzTraP2, band interpolation and Boltzmann transport (10 atoms, 7 bands, 571 irreducible k-points): 7 s on 4 vCPUs (Intel Xeon).", "Together these used 15 vCPU-minutes."]}}